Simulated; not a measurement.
{"formula": "Rb2Mg2TeO6", "space_group": "C2/m", "property": "band gap", "method": {"name": "HSE06, without phonons or spin–orbit coupling, but for the values that name the coupling", "program": "dft", "known_error": "In our tests on crystals other than halides to which it gave 4 to 6 eV, HSE06 missed 14 measured band gaps by 0.4 eV on average, nearly always too narrow, and 28 edges of absorption by as much, either way."}, "notes": ["The change that spin–orbit coupling makes to the gap is from HSE06 made self-consistent with it.", "Coordinates of k are in the reciprocal axes of the conventional cell."], "values": {"band_gap_eV": 4.81, "gap_type": "indirect", "valence_top_at": "zone-boundary point k = (0, 1, 0)", "conduction_bottom_at": "Γ", "least_direct_gap_eV": 5.1, "least_direct_gap_at": "Γ", "band_gap_with_spin_orbit_eV": 4.81, "least_direct_gap_with_spin_orbit_eV": 5.1}, "structure": {"cell": {"a": 5.399, "b": 9.236, "c": 6.832, "beta": 107.68}, "sites": [["Rb", "4g", 0, 0.1713, 0], ["Mg", "4h", 0, 0.3347, 0.5], ["Te", "2c", 0, 0, 0.5], ["O", "4i", 0.2464, 0, 0.3427], ["O", "8j", 0.2121, 0.1547, 0.6614]], "relaxed_in": "r²SCAN", "starting_structure": "a calculated one from the Alexandria database"}, "ground_state": {"method": "r²SCAN", "program": "dft", "energy_above_hull_meV_per_atom": 0, "band_gap_eV": 3.73, "band_gap_with_spin_orbit_eV": 3.73, "magnetic_order": "none"}, "run_times": {"this_property": ["HSE06 single point with band energies, 2 runs (11 atoms): 9 s (3×3×3 k-mesh, bands at 1 k-point) and 12 s (36 k-points, bands at 3 k-points) on 16 vCPUs (Intel Xeon).", "HSE06+SOC single point with band energies (11 atoms, 3×3×3 k-mesh, bands at 1 k-point): 62 s on 16 vCPUs (Intel Xeon).", "Together these used 22 vCPU-minutes."]}}